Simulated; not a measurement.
{"material": "amorphous SiO₂/largely crystalline HfO₂ with an oxide layer of 75% Y and 25% Gd", "family": "dipole layers between amorphous silica and largely crystalline hafnia", "design": {"dopant": "Y", "codopant": "Gd", "share": 25}, "added_cations_1e14_per_cm2": {"Gd": 1.81, "Y": 5.44}, "method": "Learned potentials made this structure. NEP89 quenched the two films, and PET-MAD relaxed them, and then, with every mass set to 25 u, melted the middle of the stack at 5000 K, held it at 3200 K for 4.5 ps, cooled it to 1400 K in 9 ps and then to 100 K, and relaxed it. r²SCAN in VASP at 420 eV (PAW, Γ point, dipole correction) then relaxed it for up to 12 steps, towards 0.12 eV/Å. Atoms tagged 0 stayed where the potentials put them, and those tagged 2 moved as one body. A threshold shift is the vacuum step of a blank, which is the same stack with a layer of HfO₂, less this stack's. The learned potential is poor for open 4f shells, so it melted Y in place of Gd, and only the DFT relaxation tells the two apart. There Gd is trivalent, with its 4f electrons held in the core, so their levels are left out of the gap. Our DFT code has no PAW file of Eu, Gd or Yb with 4f in the core, so VASP calculated these cells. The undoped ones are our DFT code's.", "check_against_measurements": "This method missed its check: for six elements, differences between mean shifts were 0.32 V off, where 0.25 was allowed and predicting no change gives 0.44. That supports a large change's direction, and not its size. The other quantities are unchecked. Measured with Gd alone, in other stacks: about −0.35 V from a cap of unknown dose, though +0.11 V without the gate's silicon overlayer (Caraveo-Frescas et al., Applied Physics Letters, 2012). Measured with Y alone, in other stacks: −0.14 V for 0.1 nm of its oxide, and −0.22 V for 0.7 nm (Zheng et al., IEEE Transactions on Electron Devices, 2022).", "limits": "There is no silicon channel, gate metal or fixed charge, and the layer was put at the interface by hand. The potentials have no explicit long-range electrostatics. PET-MAD's energies favour large dipoles more than r²SCAN's do, so it probably exaggerates differences between layers. The slab's free faces can set its gap. The melt's height is fixed by an assumed volume for each oxide, which the added thickness mostly repeats.", "note": "This is one small glass. Its step scatters from glass to glass by 0.6 to 1.2 V, depending on the layer, so only the mean of many is a prediction. A state's shares are of its weight inside VASP's PAW spheres, and another division would give other shares.", "zero_of_the_shifts": "The blank only adds HfO₂ to HfO₂, which should shift nothing, yet its vacuum step lies 0.26 ± 0.05 V from that of the stack with no layer, for an unknown cause. So the zero of these shifts is unsure by about that much, and those from the blank were mostly more negative than the measured ones.", "threshold_shift_of_all_cells_V": {"mean": -0.417, "standard_error": 0.066, "cells": 128, "mean_from_the_stack_with_no_layer": -0.152}, "r2SCAN": {"vacuum_step_hafnia_less_silica_eV": -1.391, "slab_gap_eV": 3.639, "highest_filled_state_shares": {"Si": 0.0, "O": 0.92, "Hf": 0.01, "Gd": 0.01, "Y": 0.06}, "lowest_empty_state_shares": {"Si": 0.0, "O": 0.15, "Hf": 0.85, "Gd": 0.0, "Y": 0.0}, "threshold_shift_V": -0.631, "largest_force_left_eV_per_angstrom": 0.131, "dopants": {"Gd": {"effective_coordination_number": 5.75, "oxygen_bond_angstrom": 2.304, "share_of_its_oxygens_on_Si": 0.4, "share_of_its_oxygens_on_Hf": 0.6}, "Y": {"effective_coordination_number": 5.06, "oxygen_bond_angstrom": 2.259, "share_of_its_oxygens_on_Si": 0.54, "share_of_its_oxygens_on_Hf": 0.46}}, "Si_O_Si_bridges": 39, "oxygens_on_one_Si": 18, "O_O_bonds": 0}, "structure_from_the_learned_potentials": {"cell_angstrom": [10.5, 10.5, 29.0], "elements": "Si O Si O Si O Si Si O O O Si O Si O O O Si O O O O Si O Si O O O O Si O O O O O O Si Si Si Si Si O O O O O Si O O O O O O O O O Si O O O Si Si O O O Si O Si O O Si Si O O Hf Hf O O Hf O Hf O O O O Hf Hf O Hf O Hf O O Hf O O O O O Hf O Hf O O O O Hf O O O O Hf O O Hf O O Hf Hf O O Hf O Hf Hf O Hf O O O Hf O O O Hf O O O O O O Hf Hf O Gd Y O Gd O O O O O O O Y Y O Y Y O O Y O", "tags": "01010000111111011111110110011001001011101000011110000010000101001101001012122112212112211222111221112121111122121111221112221212122122122212122211111111111111111111", "positions_angstrom": [[3.743, 9.258, 7.115], [5.193, 4.403, 10.144], [0.996, 9.025, 6.274], [4.34, 1.902, 10.746], [5.669, 6.847, 7.281], [3.729, 0.395, 7.329], [1.188, 6.043, 5.954], [9.689, 3.949, 5.723], [9.071, 8.47, 15.224], [2.687, 7.169, 13.308], [8.806, 2.894, 14.258], [9.973, 9.96, 8.531], [2.056, 8.562, 11.199], [1.28, 3.691, 10.653], [6.398, 7.084, 8.706], [8.415, 6.271, 12.941], [4.777, 0.472, 12.83], [7.37, 7.193, 12.132], [0.177, 4.529, 9.778], [8.675, 8.89, 8.45], [7.074, 8.562, 12.918], [1.105, 2.076, 10.501], [3.985, 4.706, 6.076], [9.007, 5.259, 16.042], [4.966, 0.456, 11.234], [5.349, 4.508, 5.15], [6.988, 3.467, 6.984], [8.965, 1.766, 10.693], [4.307, 9.637, 10.586], [10.188, 5.199, 8.389], [9.614, 4.097, 7.35], [10.386, 0.61, 12.439], [8.946, 6.193, 8.673], [3.477, 3.138, 6.314], [1.254, 4.074, 12.223], [4.702, 2.614, 8.396], [4.755, 5.683, 11.165], [0.056, 9.161, 15.175], [4.129, 3.198, 9.802], [4.295, 1.884, 7.011], [7.411, 2.4, 13.519], [2.595, 9.152, 5.966], [4.532, 5.652, 7.326], [8.241, 4.316, 5.018], [0.747, 9.041, 7.884], [2.689, 3.89, 9.847], [1.954, 8.513, 12.869], [8.064, 7.772, 10.694], [0.475, 8.547, 13.632], [8.18, 1.117, 5.979], [0.695, 7.567, 5.607], [9.844, 1.242, 7.989], [0.072, 10.287, 5.786], [0.232, 5.026, 5.137], [10.3, 10.173, 10.095], [2.716, 5.594, 5.551], [6.854, 4.629, 5.832], [5.634, 1.477, 6.199], [7.288, 1.22, 8.39], [6.52, 0.468, 10.865], [9.772, 1.103, 6.337], [10.394, 1.119, 10.915], [5.046, 8.304, 6.779], [3.22, 8.6, 8.508], [6.14, 6.295, 11.671], [8.011, 7.488, 9.076], [6.85, 6.189, 6.342], [3.348, 8.401, 10.155], [0.929, 5.877, 7.565], [10.278, 2.436, 5.539], [3.566, 0.556, 13.921], [7.044, 1.832, 6.894], [3.946, 6.898, 10.4], [3.078, 3.075, 21.97], [5.668, 1.455, 18.6], [1.829, 6.567, 23.556], [5.932, 4.822, 23.98], [5.778, 4.431, 16.604], [3.247, 10.083, 19.865], [0.683, 4.818, 23.982], [1.83, 3.069, 23.556], [4.304, 1.382, 20.356], [8.327, 3.069, 21.97], [1.912, 8.605, 19.546], [7.566, 0.743, 13.622], [9.741, 8.317, 22.452], [7.079, 3.07, 23.557], [3.832, 4.796, 20.101], [2.807, 2.891, 19.693], [0.685, 8.318, 23.976], [4.492, 8.321, 22.452], [5.606, 10.071, 22.166], [1.306, 3.505, 18.67], [5.264, 4.835, 18.409], [2.036, 1.004, 19.146], [0.685, 1.32, 23.979], [8.326, 6.572, 21.97], [9.675, 1.384, 20.34], [0.686, 2.851, 16.079], [5.682, 8.164, 18.389], [3.126, 4.823, 23.928], [0.36, 8.142, 18.257], [0.355, 6.566, 22.166], [4.119, 2.893, 18.093], [4.334, 8.253, 20.321], [0.124, 0.251, 15.412], [8.651, 10.077, 19.847], [9.374, 6.883, 18.134], [0.357, 3.07, 22.166], [3.076, 10.069, 21.968], [9.689, 8.278, 20.357], [9.742, 4.818, 22.453], [0.652, 5.756, 14.59], [9.149, 4.814, 20.277], [9.361, 6.541, 14.64], [2.918, 4.567, 15.357], [8.376, 1.323, 23.928], [1.828, 10.068, 23.553], [2.38, 5.242, 13.579], [1.476, 6.333, 18.476], [4.737, 10.08, 18.479], [9.742, 1.32, 22.452], [5.934, 1.32, 23.982], [7.078, 6.57, 23.555], [8.39, 2.951, 19.808], [3.127, 8.32, 23.927], [2.934, 6.736, 19.743], [3.126, 1.321, 23.921], [6.251, 8.541, 16.626], [8.373, 4.821, 23.925], [4.492, 4.821, 22.453], [9.874, 9.99, 18.269], [8.377, 8.32, 23.928], [8.326, 10.071, 21.971], [8.384, 6.68, 19.776], [5.606, 3.07, 22.168], [3.077, 6.57, 21.97], [5.935, 8.322, 23.979], [7.238, 1.026, 19.71], [0.353, 10.069, 22.166], [7.275, 8.618, 19.527], [4.494, 1.32, 22.45], [7.08, 10.07, 23.557], [5.606, 6.572, 22.165], [7.774, 3.48, 16.204], [0.324, 1.537, 17.735], [6.525, 1.356, 16.85], [4.355, 2.904, 15.622], [6.611, 6.218, 18.972], [4.38, 0.486, 15.32], [4.214, 6.668, 18.196], [2.759, 1.952, 14.005], [6.498, 3.405, 19.202], [0.902, 8.406, 16.359], [6.252, 2.805, 14.593], [7.11, 2.533, 10.063], [0.902, 4.846, 16.748], [3.94, 4.976, 12.335], [0.42, 2.014, 14.118], [6.442, 10.198, 15.301], [9.006, 2.769, 17.948], [7.05, 3.022, 12.118], [8.223, 10.125, 11.912], [2.623, 9.816, 13.54]]}, "structure_after_r2SCAN": {"cell_angstrom": [10.5, 10.5, 29.0], "elements": "Si O Si O Si O Si Si O O O Si O Si O O O Si O O O O Si O Si O O O O Si O O O O O O Si Si Si Si Si O O O O O Si O O O O O O O O O Si O O O Si Si O O O Si O Si O O Si Si O O Hf Hf O O Hf O Hf O O O O Hf Hf O Hf O Hf O O Hf O O O O O Hf O Hf O O O O Hf O O O O Hf O O Hf O O Hf Hf O O Hf O Hf Hf O Hf O O O Hf O O O Hf O O O O O O Hf Hf O Gd Y O Gd O O O O O O O Y Y O Y Y O O Y O", "tags": "01010000111111011111110110011001001011101000011110000010000101001101001012122112212112211222111221112121111122121111221112221212122122122212122211111111111111111111", "positions_angstrom": [[3.743, 9.258, 7.115], [5.201, 4.434, 10.14], [0.996, 9.025, 6.274], [4.306, 1.913, 10.762], [5.669, 6.847, 7.281], [3.729, 0.395, 7.329], [1.188, 6.043, 5.954], [9.689, 3.949, 5.723], [9.177, 8.607, 15.195], [2.698, 7.296, 13.256], [8.868, 2.987, 14.094], [9.964, 9.957, 8.51], [2.068, 8.633, 11.116], [1.303, 3.716, 10.633], [6.398, 7.084, 8.706], [8.407, 6.408, 12.934], [4.871, 0.444, 12.823], [7.333, 7.28, 12.121], [0.186, 4.553, 9.776], [8.669, 8.891, 8.416], [7.034, 8.679, 12.866], [1.148, 2.103, 10.418], [3.985, 4.706, 6.076], [8.954, 5.312, 15.938], [5.015, 0.49, 11.205], [5.349, 4.508, 5.15], [6.988, 3.467, 6.984], [9.017, 1.83, 10.617], [4.371, 9.657, 10.558], [10.188, 5.199, 8.389], [9.614, 4.097, 7.35], [10.436, 0.67, 12.367], [8.946, 6.193, 8.673], [3.477, 3.138, 6.314], [1.236, 4.085, 12.207], [4.702, 2.614, 8.396], [4.748, 5.711, 11.158], [0.156, 9.293, 15.034], [4.143, 3.215, 9.811], [4.295, 1.884, 7.011], [7.48, 2.479, 13.363], [2.595, 9.152, 5.966], [4.532, 5.652, 7.326], [8.241, 4.316, 5.018], [0.747, 9.041, 7.884], [2.71, 3.932, 9.837], [1.959, 8.622, 12.775], [8.037, 7.817, 10.67], [0.464, 8.676, 13.475], [8.18, 1.117, 5.979], [0.695, 7.567, 5.607], [9.844, 1.242, 7.989], [0.072, 10.287, 5.786], [0.232, 5.026, 5.137], [10.283, 10.187, 10.071], [2.716, 5.594, 5.551], [6.854, 4.629, 5.832], [5.634, 1.477, 6.199], [7.288, 1.22, 8.39], [6.559, 0.566, 10.817], [9.772, 1.103, 6.337], [10.432, 1.159, 10.846], [5.046, 8.304, 6.779], [3.22, 8.6, 8.508], [6.11, 6.355, 11.7], [8.009, 7.495, 9.06], [6.85, 6.189, 6.342], [3.384, 8.432, 10.136], [0.929, 5.877, 7.565], [10.278, 2.436, 5.539], [3.581, 0.648, 13.832], [7.044, 1.832, 6.894], [3.961, 6.925, 10.373], [3.346, 3.113, 21.643], [5.926, 1.485, 18.306], [2.097, 6.605, 23.229], [6.2, 4.86, 23.653], [5.858, 4.569, 16.298], [3.539, 10.13, 19.556], [0.95, 4.856, 23.655], [2.098, 3.108, 23.229], [4.586, 1.416, 20.058], [8.595, 3.107, 21.643], [2.215, 8.655, 19.261], [7.665, 0.83, 13.431], [10.009, 8.356, 22.125], [7.347, 3.108, 23.23], [4.136, 4.839, 19.825], [3.074, 2.927, 19.416], [0.953, 8.356, 23.649], [4.76, 8.36, 22.125], [5.874, 10.109, 21.839], [1.561, 3.563, 18.47], [5.513, 4.9, 18.136], [2.343, 1.053, 18.841], [0.952, 1.358, 23.652], [8.594, 6.611, 21.642], [9.938, 1.417, 20.036], [0.914, 2.966, 15.854], [5.942, 8.201, 18.066], [3.393, 4.861, 23.601], [0.648, 8.212, 18.032], [0.623, 6.604, 21.839], [4.388, 2.94, 17.843], [4.622, 8.303, 20.025], [0.273, 0.385, 15.262], [8.891, 10.126, 19.541], [9.752, 6.832, 17.849], [0.625, 3.108, 21.839], [3.344, 10.107, 21.641], [9.957, 8.314, 20.033], [10.01, 4.856, 22.126], [0.602, 5.889, 14.521], [9.408, 4.855, 19.97], [9.328, 6.666, 14.636], [2.942, 4.768, 15.242], [8.644, 1.361, 23.601], [2.096, 10.106, 23.226], [2.324, 5.393, 13.532], [1.758, 6.398, 18.233], [5.03, 10.112, 18.204], [10.01, 1.358, 22.125], [6.202, 1.358, 23.654], [7.346, 6.609, 23.228], [8.671, 2.981, 19.499], [3.394, 8.358, 23.6], [3.223, 6.787, 19.456], [3.394, 1.36, 23.594], [6.378, 8.556, 16.276], [8.641, 4.859, 23.598], [4.76, 4.859, 22.126], [10.145, 10.031, 18.017], [8.645, 8.358, 23.601], [8.594, 10.11, 21.644], [8.662, 6.714, 19.447], [5.873, 3.108, 21.84], [3.344, 6.608, 21.642], [6.202, 8.361, 23.652], [7.503, 1.096, 19.426], [0.621, 10.107, 21.839], [7.581, 8.649, 19.14], [4.762, 1.358, 22.123], [7.348, 10.108, 23.23], [5.873, 6.61, 21.838], [7.824, 3.451, 16.078], [0.612, 1.541, 17.438], [6.791, 1.285, 16.601], [4.34, 3.078, 15.412], [6.906, 6.259, 18.634], [4.328, 0.597, 15.267], [4.488, 6.719, 17.929], [2.838, 2.072, 13.77], [6.852, 3.449, 18.704], [1.114, 8.542, 16.139], [6.29, 2.785, 14.428], [7.187, 2.636, 9.973], [0.781, 4.918, 16.721], [3.884, 5.028, 12.305], [0.501, 2.184, 13.921], [6.405, 10.249, 14.959], [9.368, 2.866, 17.684], [7.109, 3.162, 11.989], [8.283, 10.159, 11.781], [2.617, 9.941, 13.419]]}, "run_times": ["melt and quench of 2 cells with the learned potential PET-MAD, 64 runs (164 atoms): 2,762 to 4,802 s each on 4 vCPUs (AMD EPYC, Intel Xeon).", "r²SCAN relaxation in VASP, 128 runs (164 atoms): 996 to 7,577 s each on 16 vCPUs (AMD EPYC, Intel Xeon).", "HSE06 single point in VASP, 4 runs (164 atoms): 1,537 to 2,194 s each on 16 vCPUs (AMD EPYC, Intel Xeon)."]}